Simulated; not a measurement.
{"formula": "Fr2Tl3Sb", "space_group": "C2/c", "property": "Mössbauer parameters", "of": {"nucleus": "121Sb"}, "method": {"name": "r²SCAN", "program": "dft", "known_error": "In our tests its isomer shifts missed 16 measured ones by 0.5 mm/s on average, and its quadrupole couplings missed 83 measured ones of various elements, three of them Sb's, by 10% in the median."}, "notes": ["The parameters are for atoms at rest. Velocities are for the γ ray of 37.13 keV. The coupling is eQVzz, for the ground level's tabulated quadrupole moment Q of −543 mb (Stone, IAEA, INDC(NDS)-0833, 2021).", "The isomer shift is against InSb, from the density at the nucleus by a straight line that is fitted to the measured shifts of 16 sites. In our tests that line put InSb itself at +0.47 mm/s, and not at zero. How well it ranks similar crystals hasn't been tested.", "Spin–orbit coupling is left out, which can move the gradients at and beside Tl and Sb. In our tests it moved some heavy elements' by next to nothing, and Bi's in Bi₂Se₃ by over half.", "The remaining notes are on the crystal's structure and ground state.", "Nearly all the compounds of Fr from which the hull is built are copies of like elements' compounds, so a missing competing phase is likelier than usual."], "values": {"sites": {"Sb": {"isomer_shift_mm_per_s": -0.88, "quadrupole_coupling_mm_per_s": 7.19, "Vzz_1e21_V_per_m2": -16.4, "asymmetry": 0.77, "Vzz_axis": "at 90° to its shortest bond (to Tl)"}}}, "structure": {"cell": {"a": 15.297, "b": 8.195, "c": 9.106, "beta": 107.25}, "sites": [["Fr", "8f", 0.1573, -0.0041, 0.0794], ["Tl", "4e", 0, 0.6914, 0.25], ["Tl", "8f", 0.1177, 0.503, 0.558], ["Sb", "4e", 0, 0.3164, 0.25]], "relaxed_in": "r²SCAN", "starting_structure": "a guess, made by putting other elements into another crystal's structure, with its cell estimated from like compounds, by learned potentials and a fit to DFT's volumes"}, "ground_state": {"method": "r²SCAN", "program": "dft", "energy_above_hull_meV_per_atom": 14, "magnetic_order": "none"}, "notes_on_the_results": {"notes": ["By Löwdin's projections, Sb's valence shell holds 1.67 s and 3.60 p electrons, of which the p orbital along the axis of Vzz holds 1.34 electrons, and the two across it 1.13 each on average. These counts move charge from anions to cations, so they compare only between sites with like neighbours, and to about 0.03 electron. In our tests such counts followed large changes of a gradient, but not always those of about 10%. In a few test crystals an s electron was worth about −19 mm/s of shift, and a p electron +1."]}, "run_times": {"this_property": ["r²SCAN single point with electric field gradients, 2 runs (12 atoms): 22 s (180 k-points) and 55 s (384 k-points) on 16 vCPUs (Intel Xeon).", "r²SCAN single point (12 atoms, 180 k-points): 55 s on 16 vCPUs (Intel Xeon).", "Together these used 35 vCPU-minutes."]}}